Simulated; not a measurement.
{"series": "Responses to fields and strains: ZrO2 with 2 Al on cation sites and 2 Ta on cation sites, in a cell of 32 formula units, as a (001) film", "what_changes": "the strain", "about": "These values are gathered from the members' own records, and the series may have further members that aren't given here. A pair of members is compared in the methods that have both. The methods disagree on it if two put it in opposite orders, each by more than any stated margin, and it's otherwise too close to tell if one is within that margin. Signs are counted likewise. A percentage is null where the mean size is within the margin. Agreement between methods doesn't show that they're right.", "quantities": [{"quantity": "the polar phase's static permittivity normal to the film", "methods_and_checks": ["DFT, for one domain at 0 K, from structures that the learned potential PET-MAD proposed. Each functional has its own relaxations. Against measurements, the static permittivity of stress-free cells in r²SCAN+rVV10 had errors of −31 to +145% (8 values) in HfO2 and its alloys and −11 to +27% (6 values) in ZrO2 and its alloys."], "members": [{"member": "-2%", "r²SCAN+rVV10": 26.9, "r²SCAN": 28.8, "PBEsol": 28.2, "LDA": 26.6}, {"member": "0%", "r²SCAN+rVV10": 29.4, "r²SCAN": 31.2, "PBEsol": 29.7, "LDA": 27.4}, {"member": "2%", "note": "No value in r²SCAN+rVV10. It distorted past our own limits for counting it as that phase, or changed its variant."}], "agreement": {"margin": 0.3, "all methods": {"on_each_member's_sign": {"agree": 2, "disagree": 0}, "on_each_pair's_order": {"agree": 1, "disagree": 0}}, "r²SCAN against r²SCAN+rVV10": {"on_each_member's_sign": {"agree": 2, "disagree": 0}, "on_each_pair's_order": {"agree": 1, "disagree": 0}, "mean_difference": 1.85, "mean_absolute_difference_as_percent_of_the_mean_size": 6.6, "mean_absolute_difference_in_changes_between_members_as_percent_of_their_mean_size": 4.0}, "PBEsol against r²SCAN+rVV10": {"on_each_member's_sign": {"agree": 2, "disagree": 0}, "on_each_pair's_order": {"agree": 1, "disagree": 0}, "mean_difference": 0.8, "mean_absolute_difference_as_percent_of_the_mean_size": 2.8, "mean_absolute_difference_in_changes_between_members_as_percent_of_their_mean_size": 40.0}, "LDA against r²SCAN+rVV10": {"on_each_member's_sign": {"agree": 2, "disagree": 0}, "on_each_pair's_order": {"agree": 1, "disagree": 0}, "mean_difference": -1.15, "mean_absolute_difference_as_percent_of_the_mean_size": 4.1, "mean_absolute_difference_in_changes_between_members_as_percent_of_their_mean_size": 68.0}}}, {"quantity": "the polar phase's e33, in C/m²", "methods_and_checks": ["DFT, for one domain at 0 K, from structures that the learned potential PET-MAD proposed. Each functional has its own relaxations. Signs are for an axis along the polarisation, as counted from the fluorite structure. This quantity wasn't checked against measurements in HfO2 or ZrO2."], "members": [{"member": "-2%", "r²SCAN+rVV10": -0.9, "r²SCAN": -0.56, "PBEsol": -1.0, "LDA": -1.27}, {"member": "0%", "r²SCAN+rVV10": -1.79, "r²SCAN": -1.73, "PBEsol": -1.67, "LDA": -1.84}, {"member": "2%", "note": "No value in r²SCAN+rVV10. It distorted past our own limits for counting it as that phase, or changed its variant."}], "agreement": {"margin": 0.015, "all methods": {"on_each_member's_sign": {"agree": 2, "disagree": 0}, "on_each_pair's_order": {"agree": 1, "disagree": 0}}, "r²SCAN against r²SCAN+rVV10": {"on_each_member's_sign": {"agree": 2, "disagree": 0}, "on_each_pair's_order": {"agree": 1, "disagree": 0}, "mean_difference": 0.2, "mean_absolute_difference_as_percent_of_the_mean_size": 14.9, "mean_absolute_difference_in_changes_between_members_as_percent_of_their_mean_size": 31.5}, "PBEsol against r²SCAN+rVV10": {"on_each_member's_sign": {"agree": 2, "disagree": 0}, "on_each_pair's_order": {"agree": 1, "disagree": 0}, "mean_difference": 0.01, "mean_absolute_difference_as_percent_of_the_mean_size": 8.2, "mean_absolute_difference_in_changes_between_members_as_percent_of_their_mean_size": 24.7}, "LDA against r²SCAN+rVV10": {"on_each_member's_sign": {"agree": 2, "disagree": 0}, "on_each_pair's_order": {"agree": 1, "disagree": 0}, "mean_difference": -0.21, "mean_absolute_difference_as_percent_of_the_mean_size": 15.6, "mean_absolute_difference_in_changes_between_members_as_percent_of_their_mean_size": 36.0}}}, {"quantity": "the polar phase's d33 with its plane clamped, in pm/V", "methods_and_checks": ["DFT, for one domain at 0 K, from structures that the learned potential PET-MAD proposed. Each functional has its own relaxations. Signs are for an axis along the polarisation, as counted from the fluorite structure. This quantity wasn't checked against measurements in HfO2 or ZrO2."], "members": [{"member": "-2%", "r²SCAN+rVV10": -2.32, "r²SCAN": -1.4, "PBEsol": -2.62, "LDA": -3.17}, {"member": "0%", "r²SCAN+rVV10": -4.76, "r²SCAN": -4.68, "PBEsol": -4.62, "LDA": -4.89}, {"member": "2%", "note": "No value in r²SCAN+rVV10. It distorted past our own limits for counting it as that phase, or changed its variant."}], "agreement": {"margin": 0.05, "all methods": {"on_each_member's_sign": {"agree": 2, "disagree": 0}, "on_each_pair's_order": {"agree": 1, "disagree": 0}}, "r²SCAN against r²SCAN+rVV10": {"on_each_member's_sign": {"agree": 2, "disagree": 0}, "on_each_pair's_order": {"agree": 1, "disagree": 0}, "mean_difference": 0.5, "mean_absolute_difference_as_percent_of_the_mean_size": 14.1, "mean_absolute_difference_in_changes_between_members_as_percent_of_their_mean_size": 34.4}, "PBEsol against r²SCAN+rVV10": {"on_each_member's_sign": {"agree": 2, "disagree": 0}, "on_each_pair's_order": {"agree": 1, "disagree": 0}, "mean_difference": -0.08, "mean_absolute_difference_as_percent_of_the_mean_size": 6.2, "mean_absolute_difference_in_changes_between_members_as_percent_of_their_mean_size": 18.0}, "LDA against r²SCAN+rVV10": {"on_each_member's_sign": {"agree": 2, "disagree": 0}, "on_each_pair's_order": {"agree": 1, "disagree": 0}, "mean_difference": -0.49, "mean_absolute_difference_as_percent_of_the_mean_size": 13.8, "mean_absolute_difference_in_changes_between_members_as_percent_of_their_mean_size": 29.5}}}, {"quantity": "the tetragonal phase's static permittivity normal to the film, with its fourfold axis in the film's plane", "methods_and_checks": ["DFT, for one domain at 0 K, from structures that the learned potential PET-MAD proposed. Each functional has its own relaxations. Against measurements, the static permittivity of stress-free cells in r²SCAN+rVV10 had errors of −31 to +145% (8 values) in HfO2 and its alloys and −11 to +27% (6 values) in ZrO2 and its alloys."], "members": [{"member": "-2%", "note": "In r²SCAN+rVV10, r²SCAN and PBEsol the tetragonal cell has distorted with the cell's own period, and only 75 to 79% of the Hf and Zr that could have eight bonds keep them. That can halve its permittivity. The other methods are in a less distorted form.", "r²SCAN+rVV10": 48.9, "r²SCAN": 50.5, "PBEsol": 51.7, "LDA": 48.6}, {"member": "0%", "note": "In every method the tetragonal cell has distorted with the cell's own period, and only 68 to 79% of the Hf and Zr that could have eight bonds keep them. That can halve its permittivity.", "r²SCAN+rVV10": 47.6, "r²SCAN": 47.9, "PBEsol": 51.6, "LDA": 45.7}, {"member": "2%", "note": "In every method the tetragonal cell has distorted with the cell's own period, and only 25 to 36% of the Hf and Zr that could have eight bonds keep them. That can halve its permittivity.", "r²SCAN+rVV10": 33.8, "r²SCAN": 31.9, "LDA": 33.6}], "agreement": {"margin": 0.5, "all methods": {"on_each_member's_sign": {"agree": 3, "disagree": 0}, "on_each_pair's_order": {"agree": 2, "disagree": 0, "too_close_to_tell": 1}}, "r²SCAN against r²SCAN+rVV10": {"on_each_member's_sign": {"agree": 3, "disagree": 0}, "on_each_pair's_order": {"agree": 3, "disagree": 0}, "mean_difference": 0.0, "mean_absolute_difference_as_percent_of_the_mean_size": 2.9, "mean_absolute_difference_in_changes_between_members_as_percent_of_their_mean_size": 23.2}, "LDA against r²SCAN+rVV10": {"on_each_member's_sign": {"agree": 3, "disagree": 0}, "on_each_pair's_order": {"agree": 3, "disagree": 0}, "mean_difference": -0.8, "mean_absolute_difference_as_percent_of_the_mean_size": 1.8, "mean_absolute_difference_in_changes_between_members_as_percent_of_their_mean_size": 11.3}, "PBEsol against r²SCAN+rVV10": {"on_each_member's_sign": {"agree": 2, "disagree": 0}, "on_each_pair's_order": {"agree": 0, "disagree": 0, "too_close_to_tell": 1}, "mean_difference": 3.4, "mean_absolute_difference_as_percent_of_the_mean_size": 7.0, "mean_absolute_difference_in_changes_between_members_as_percent_of_their_mean_size": 92.3}}}, {"quantity": "the monoclinic phase's static permittivity normal to the film, with its long axis (when stress-free) along the film's normal and its twofold axis in the film's plane", "methods_and_checks": ["DFT, for one domain at 0 K, from structures that the learned potential PET-MAD proposed. Each functional has its own relaxations. Against measurements, the static permittivity of stress-free cells in r²SCAN+rVV10 had errors of −31 to +145% (8 values) in HfO2 and its alloys and −11 to +27% (6 values) in ZrO2 and its alloys."], "members": [{"member": "-2%", "r²SCAN+rVV10": 16.3, "r²SCAN": 16.6, "PBEsol": 16.9, "LDA": 16.0}, {"member": "0%", "r²SCAN+rVV10": 16.9, "r²SCAN": 17.2, "PBEsol": 17.5, "LDA": 16.5}], "agreement": {"margin": 0.2, "all methods": {"on_each_member's_sign": {"agree": 2, "disagree": 0}, "on_each_pair's_order": {"agree": 1, "disagree": 0}}, "r²SCAN against r²SCAN+rVV10": {"on_each_member's_sign": {"agree": 2, "disagree": 0}, "on_each_pair's_order": {"agree": 1, "disagree": 0}, "mean_difference": 0.3, "mean_absolute_difference_as_percent_of_the_mean_size": 1.8, "mean_absolute_difference_in_changes_between_members_as_percent_of_their_mean_size": 0.0}, "PBEsol against r²SCAN+rVV10": {"on_each_member's_sign": {"agree": 2, "disagree": 0}, "on_each_pair's_order": {"agree": 1, "disagree": 0}, "mean_difference": 0.6, "mean_absolute_difference_as_percent_of_the_mean_size": 3.6, "mean_absolute_difference_in_changes_between_members_as_percent_of_their_mean_size": 0.0}, "LDA against r²SCAN+rVV10": {"on_each_member's_sign": {"agree": 2, "disagree": 0}, "on_each_pair's_order": {"agree": 1, "disagree": 0}, "mean_difference": -0.35, "mean_absolute_difference_as_percent_of_the_mean_size": 2.1, "mean_absolute_difference_in_changes_between_members_as_percent_of_their_mean_size": 16.7}}}]}